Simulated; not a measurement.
{"material": "Be(0001) on TiSi(210) (FeB structure)", "family": "metal films on ceramics with which they would react", "design": {"metal": "Be(0001)", "substrate": "TiSi(210)"}, "interface": "Be(0001) on TiSi(210) (FeB structure)", "metal_structure": "hcp", "model": "A clean film on a clean face, at 0 K. It is strained to a common cell with at least six of its atoms to a layer, and never to a smaller one or a multiple of that, even where the two lattices match, so it usually meets the face at many different sites. The work of adhesion is the work to part them, or twice the metal's surface energy if that is less. The contact angle follows from it by the Young–Dupré equation.", "method": "r²SCAN+rVV10 with PAW at 450 eV, in the DFT code. The learned potential PET-MAD searched for the face's reconstruction and the film's placing, and DFT relaxed the lowest that it found, with the ceramic's lower half held and the film's outer layers rigid. There is no dipole correction. Each material's crystal and surface energy, and an insulator's band edges, were calculated once beforehand, and aren't among this design's timed runs.", "check_against_measurements": {"summary": "This method failed its check. On 45 pairs that would react, changes in the work of adhesion were 1.3 J/m² from those of liquid drops, mostly read at second hand, where 0.45 was allowed and predicting none gives 0.94. Under half of the large changes had the right sign. The drops' works were divided by 0.78, for temperature. A real drop lies on the products of its reaction, while this film lies on the unreacted crystal. The angle was not scored, and the height and any barrier are unchecked.", "properties": {}}, "work_of_adhesion_J_per_m2": 2.63, "work_to_part_J_per_m2": 2.63, "work_to_part_before_sides_relax_J_per_m2": 3.11, "work_to_part_by_PET_MAD_J_per_m2": 2.21, "given_back_as_sides_relax_J_per_m2": {"film": 0.3, "ceramic": 0.18}, "contact_angle_degrees": 71, "metal_surface_energy_J_per_m2": 1.99, "ceramic_surface_energy_mean_of_both_faces_J_per_m2": 1.82, "first_layer_above_highest_ceramic_atom_angstrom": 1.77, "first_layer_to_nearest_ceramic_atom": {"Be–Si": {"least_angstrom": 2.18, "mean_angstrom": 2.53, "film_atoms": 23, "film_atoms_near_the_least": 16, "near_means_within_angstrom": 0.35}, "Be–Ti": {"least_angstrom": 2.3, "mean_angstrom": 2.66, "film_atoms": 23, "film_atoms_near_the_least": 8, "near_means_within_angstrom": 0.35}}, "in_the_top_angstrom_of_a_cell_of_the_bare_face": "4 Si and 4 Ti", "area_angstrom2": 97.0, "film_principal_strains": [0.0162, -0.0618], "angle_as_laid_between_film_shortest_in_plane_bond_and_face_shortest_repeat_degrees": 11.1, "k_mesh": [3, 3, 1], "crystals": ["TiSi is indexed in Pnma, with a = 6.490 Å, b = 3.627 Å, c = 4.982 Å, as DFT relaxed it. It started from the Materials Project's entry mp-7092, which PET-MAD relaxed first."], "structure_relaxed_by_PET_MAD": {"cell_angstrom": [[-9.734, 0.0, 0.0], [0.0, -9.964, 0.0], [0.0, 0.0, 26.488]], "elements": ["Si", "Si", "Si", "Si", "Ti", "Ti", "Ti", "Ti", "Ti", "Ti", "Ti", "Ti", "Si", "Si", "Si", "Si", "Si", "Si", "Si", "Si", "Ti", "Ti", "Ti", "Ti", "Ti", "Ti", "Ti", "Ti", "Si", "Si", "Si", "Si", "Si", "Si", "Si", "Si", "Ti", "Ti", "Ti", "Ti", "Ti", "Ti", "Ti", "Ti", "Si", "Si", "Si", "Si", "Si", "Si", "Si", "Si", "Ti", "Ti", "Ti", "Ti", "Ti", "Ti", "Ti", "Ti", "Si", "Si", "Si", "Si", "Be", "Be", "Be", "Be", "Be", "Be", "Be", "Be", "Be", "Be", "Be", "Be", "Be", "Be", "Be", "Be", "Be", "Be", "Be", "Be", "Be", "Be", "Be", "Be", "Be", "Be", "Be", "Be", "Be", "Be", "Be", "Be", "Be", "Be", "Be", "Be", "Be", "Be", "Be", "Be", "Be", "Be", "Be", "Be", "Be", "Be", "Be", "Be", "Be", "Be", "Be", "Be", "Be", "Be", "Be", "Be", "Be", "Be", "Be", "Be", "Be", "Be", "Be", "Be", "Be", "Be", "Be", "Be", "Be", "Be", "Be", "Be", "Be", "Be", "Be", "Be", "Be", "Be", "Be", "Be", "Be", "Be", "Be", "Be", "Be", "Be", "Be", "Be", "Be", "Be", "Be", "Be"], "positions_angstrom": [[-8.055, -4.233, 5.5], [-8.055, -9.215, 5.5], [-3.188, -3.242, 5.5], [-3.188, -8.224, 5.5], [-5.55, -4.381, 5.908], [-5.55, -9.362, 5.908], [-0.683, -3.094, 5.908], [-0.683, -8.076, 5.908], [-7.527, -1.845, 6.324], [-7.527, -6.827, 6.324], [-2.659, -0.648, 6.324], [-2.659, -5.629, 6.324], [-0.09, -0.666, 6.177], [-0.09, -5.647, 6.177], [-4.957, -1.827, 6.176], [-4.957, -6.809, 6.176], [-1.02, -4.307, 8.049], [-1.02, -9.289, 8.049], [-5.888, -3.167, 8.049], [-5.888, -8.148, 8.049], [-3.328, -3.128, 8.169], [-3.328, -8.11, 8.169], [-8.194, -4.345, 8.169], [-8.194, -9.326, 8.169], [-0.454, -1.851, 8.676], [-0.454, -6.833, 8.676], [-5.322, -0.64, 8.676], [-5.322, -5.622, 8.676], [-2.758, -0.722, 8.822], [-2.758, -5.704, 8.822], [-7.625, -1.769, 8.822], [-7.625, -6.751, 8.822], [-8.536, -3.232, 10.463], [-8.556, -8.207, 10.441], [-3.68, -4.245, 10.461], [-3.681, -9.224, 10.468], [-5.989, -3.118, 10.644], [-5.991, -8.095, 10.62], [-1.124, -4.368, 10.618], [-1.125, -9.326, 10.632], [-3.073, -1.847, 11.119], [-3.092, -6.83, 11.154], [-7.956, -0.646, 11.143], [-7.952, -5.619, 11.095], [-5.393, -0.704, 11.242], [-5.402, -5.649, 11.263], [-0.526, -1.81, 11.198], [-0.541, -6.784, 11.252], [-1.393, -3.207, 12.935], [-1.481, -8.163, 13.039], [-6.268, -4.25, 13.086], [-6.348, -9.267, 12.914], [-8.607, -3.124, 13.037], [-8.651, -8.093, 12.976], [-3.718, -4.281, 13.034], [-3.796, -9.326, 13.056], [-5.666, -1.836, 13.564], [-5.82, -6.861, 13.465], [-0.856, -0.609, 13.375], [-0.915, -5.673, 13.56], [-3.093, -1.746, 13.668], [-3.338, -6.722, 13.751], [-8.131, -0.629, 13.763], [-8.091, -5.636, 13.629], [-7.169, -3.209, 15.398], [-8.895, -4.522, 15.429], [-8.417, -6.757, 15.505], [-7.976, -8.906, 15.493], [-7.436, -11.043, 15.761], [-10.955, -3.718, 15.399], [-10.507, -5.809, 15.863], [-10.112, -8.007, 15.335], [-9.704, -10.186, 15.647], [-9.276, -2.319, 15.488], [-12.594, -5.04, 15.459], [-12.095, -7.149, 15.676], [-11.847, -9.331, 15.415], [-11.418, -11.481, 15.595], [-14.863, -4.082, 15.383], [-14.383, -6.233, 15.631], [-13.906, -8.339, 15.487], [-13.575, -10.595, 15.477], [-13.17, -2.853, 15.546], [-6.737, -5.469, 15.566], [-16.007, -7.594, 15.748], [-15.564, -9.716, 15.248], [-15.221, -11.86, 15.874], [-8.011, -2.338, 17.368], [-9.716, -3.665, 17.337], [-9.24, -5.808, 17.445], [-8.862, -7.981, 17.354], [-8.466, -10.132, 17.415], [-11.83, -2.794, 17.33], [-11.43, -4.93, 17.459], [-10.94, -7.105, 17.447], [-10.569, -9.259, 17.378], [-10.141, -11.447, 17.397], [-13.542, -4.092, 17.352], [-13.086, -6.232, 17.384], [-12.664, -8.406, 17.367], [-12.25, -10.556, 17.357], [-15.639, -3.216, 17.421], [-15.232, -5.378, 17.399], [-14.76, -7.547, 17.427], [-14.374, -9.705, 17.352], [-13.918, -11.876, 17.433], [-7.596, -4.492, 17.34], [-7.173, -6.682, 17.406], [-6.741, -8.88, 17.339], [-16.049, -11.004, 17.531], [-7.17, -3.282, 19.203], [-8.862, -4.581, 19.203], [-8.439, -6.747, 19.203], [-8.016, -8.913, 19.203], [-7.593, -11.079, 19.203], [-10.979, -3.715, 19.203], [-10.555, -5.881, 19.203], [-10.132, -8.047, 19.203], [-9.709, -10.213, 19.203], [-9.286, -2.415, 19.203], [-12.672, -5.014, 19.203], [-12.248, -7.18, 19.203], [-11.825, -9.346, 19.203], [-11.402, -11.512, 19.203], [-14.788, -4.148, 19.203], [-14.364, -6.314, 19.203], [-13.941, -8.48, 19.203], [-13.518, -10.646, 19.203], [-13.095, -2.848, 19.203], [-6.746, -5.448, 19.203], [-16.057, -7.614, 19.203], [-15.634, -9.78, 19.203], [-15.211, -11.946, 19.203], [-8.016, -2.271, 20.988], [-9.709, -3.57, 20.988], [-9.286, -5.736, 20.988], [-8.862, -7.902, 20.988], [-8.439, -10.068, 20.988], [-11.825, -2.704, 20.988], [-11.402, -4.87, 20.988], [-10.979, -7.036, 20.988], [-10.555, -9.202, 20.988], [-10.132, -11.368, 20.988], [-13.518, -4.004, 20.988], [-13.095, -6.17, 20.988], [-12.672, -8.336, 20.988], [-12.248, -10.502, 20.988], [-15.634, -3.137, 20.988], [-15.211, -5.303, 20.988], [-14.788, -7.469, 20.988], [-14.364, -9.635, 20.988], [-13.941, -11.801, 20.988], [-7.593, -4.437, 20.988], [-7.17, -6.603, 20.988], [-6.746, -8.769, 20.988], [-16.057, -10.935, 20.988]]}, "structure_relaxed_by_DFT": {"cell_angstrom": [[-9.734, 0.0, 0.0], [0.0, -9.964, 0.0], [0.0, 0.0, 26.488]], "elements": ["Si", "Si", "Si", "Si", "Ti", "Ti", "Ti", "Ti", "Ti", "Ti", "Ti", "Ti", "Si", "Si", "Si", "Si", "Si", "Si", "Si", "Si", "Ti", "Ti", "Ti", "Ti", "Ti", "Ti", "Ti", "Ti", "Si", "Si", "Si", "Si", "Si", "Si", "Si", "Si", "Ti", "Ti", "Ti", "Ti", "Ti", "Ti", "Ti", "Ti", "Si", "Si", "Si", "Si", "Si", "Si", "Si", "Si", "Ti", "Ti", "Ti", "Ti", "Ti", "Ti", "Ti", "Ti", "Si", "Si", "Si", "Si", "Be", "Be", "Be", "Be", "Be", "Be", "Be", "Be", "Be", "Be", "Be", "Be", "Be", "Be", "Be", "Be", "Be", "Be", "Be", "Be", "Be", "Be", "Be", "Be", "Be", "Be", "Be", "Be", "Be", "Be", "Be", "Be", "Be", "Be", "Be", "Be", "Be", "Be", "Be", "Be", "Be", "Be", "Be", "Be", "Be", "Be", "Be", "Be", "Be", "Be", "Be", "Be", "Be", "Be", "Be", "Be", "Be", "Be", "Be", "Be", "Be", "Be", "Be", "Be", "Be", "Be", "Be", "Be", "Be", "Be", "Be", "Be", "Be", "Be", "Be", "Be", "Be", "Be", "Be", "Be", "Be", "Be", "Be", "Be", "Be", "Be", "Be", "Be", "Be", "Be", "Be", "Be"], "positions_angstrom": [[-8.055, -4.233, 5.5], [-8.055, -9.215, 5.5], [-3.188, -3.242, 5.5], [-3.188, -8.224, 5.5], [-5.55, -4.381, 5.908], [-5.55, -9.362, 5.908], [-0.683, -3.094, 5.908], [-0.683, -8.076, 5.908], [-7.527, -1.845, 6.324], [-7.527, -6.827, 6.324], [-2.659, -0.648, 6.324], [-2.659, -5.629, 6.324], [-0.09, -0.666, 6.177], [-0.09, -5.647, 6.177], [-4.957, -1.827, 6.176], [-4.957, -6.809, 6.176], [-1.02, -4.307, 8.049], [-1.02, -9.289, 8.049], [-5.888, -3.167, 8.049], [-5.888, -8.148, 8.049], [-3.328, -3.128, 8.169], [-3.328, -8.11, 8.169], [-8.194, -4.345, 8.169], [-8.194, -9.326, 8.169], [-0.454, -1.851, 8.676], [-0.454, -6.833, 8.676], [-5.322, -0.64, 8.676], [-5.322, -5.622, 8.676], [-2.758, -0.722, 8.822], [-2.758, -5.704, 8.822], [-7.625, -1.769, 8.822], [-7.625, -6.751, 8.822], [-8.56, -3.233, 10.458], [-8.583, -8.207, 10.444], [-3.712, -4.27, 10.468], [-3.71, -9.241, 10.465], [-6.014, -3.142, 10.634], [-6.014, -8.112, 10.615], [-1.145, -4.372, 10.604], [-1.149, -9.331, 10.631], [-3.124, -1.865, 11.089], [-3.14, -6.845, 11.132], [-7.994, -0.653, 11.128], [-8.006, -5.621, 11.072], [-5.431, -0.726, 11.239], [-5.449, -5.671, 11.281], [-0.563, -1.816, 11.195], [-0.589, -6.795, 11.257], [-1.476, -3.231, 12.882], [-1.542, -8.178, 13.024], [-6.332, -4.246, 13.088], [-6.436, -9.291, 12.876], [-8.698, -3.149, 13.018], [-8.725, -8.114, 12.968], [-3.801, -4.304, 13.032], [-3.88, -9.338, 13.041], [-5.719, -1.84, 13.556], [-5.897, -6.913, 13.481], [-0.918, -0.627, 13.355], [-0.962, -5.676, 13.55], [-3.153, -1.754, 13.638], [-3.392, -6.735, 13.724], [-8.191, -0.698, 13.74], [-8.146, -5.644, 13.596], [-7.186, -3.189, 15.385], [-8.897, -4.498, 15.404], [-8.436, -6.754, 15.473], [-7.944, -8.863, 15.43], [-7.418, -10.99, 15.755], [-10.951, -3.687, 15.336], [-10.518, -5.772, 15.843], [-10.13, -7.979, 15.269], [-9.705, -10.129, 15.608], [-9.268, -2.265, 15.432], [-12.602, -5.006, 15.457], [-12.108, -7.113, 15.646], [-11.86, -9.311, 15.412], [-11.433, -11.458, 15.578], [-14.883, -4.06, 15.352], [-14.384, -6.198, 15.6], [-13.915, -8.306, 15.452], [-13.577, -10.586, 15.458], [-13.193, -2.847, 15.535], [-6.764, -5.445, 15.533], [-15.992, -7.562, 15.759], [-15.553, -9.674, 15.169], [-15.23, -11.842, 15.86], [-8.014, -2.323, 17.355], [-9.726, -3.658, 17.315], [-9.244, -5.795, 17.434], [-8.876, -7.976, 17.337], [-8.475, -10.124, 17.407], [-11.828, -2.792, 17.302], [-11.434, -4.925, 17.459], [-10.939, -7.099, 17.429], [-10.574, -9.256, 17.374], [-10.146, -11.429, 17.382], [-13.558, -4.092, 17.347], [-13.09, -6.226, 17.376], [-12.662, -8.392, 17.344], [-12.261, -10.55, 17.347], [-15.636, -3.208, 17.417], [-15.251, -5.377, 17.38], [-14.761, -7.543, 17.43], [-14.38, -9.697, 17.335], [-13.93, -11.867, 17.431], [-7.601, -4.472, 17.32], [-7.19, -6.674, 17.404], [-6.742, -8.887, 17.32], [-16.05, -11.005, 17.537], [-7.168, -3.272, 19.205], [-8.86, -4.571, 19.205], [-8.437, -6.737, 19.205], [-8.014, -8.903, 19.205], [-7.591, -11.069, 19.205], [-10.977, -3.705, 19.205], [-10.553, -5.871, 19.205], [-10.13, -8.037, 19.205], [-9.707, -10.203, 19.205], [-9.284, -2.405, 19.205], [-12.67, -5.004, 19.205], [-12.246, -7.17, 19.205], [-11.823, -9.336, 19.205], [-11.4, -11.502, 19.205], [-14.786, -4.138, 19.205], [-14.362, -6.304, 19.205], [-13.939, -8.47, 19.205], [-13.516, -10.636, 19.205], [-13.093, -2.838, 19.205], [-6.744, -5.438, 19.205], [-16.055, -7.604, 19.205], [-15.632, -9.77, 19.205], [-15.209, -11.936, 19.205], [-8.014, -2.261, 20.99], [-9.707, -3.56, 20.99], [-9.284, -5.726, 20.99], [-8.86, -7.892, 20.99], [-8.437, -10.058, 20.99], [-11.823, -2.694, 20.99], [-11.4, -4.86, 20.99], [-10.977, -7.026, 20.99], [-10.553, -9.192, 20.99], [-10.13, -11.358, 20.99], [-13.516, -3.994, 20.99], [-13.093, -6.16, 20.99], [-12.67, -8.326, 20.99], [-12.246, -10.492, 20.99], [-15.632, -3.127, 20.99], [-15.209, -5.293, 20.99], [-14.786, -7.459, 20.99], [-14.362, -9.625, 20.99], [-13.939, -11.791, 20.99], [-7.591, -4.427, 20.99], [-7.168, -6.593, 20.99], [-6.744, -8.759, 20.99], [-16.055, -10.925, 20.99]]}, "notes_on_the_results": {"warnings": ["By PET-MAD's energies of known phases, these two would react, by 0.04 eV an atom. This is their contact before any new phase has grown."]}, "run_times": ["search of a film's placings with PET-MAD (156 atoms): 104 s on 16 vCPUs (AMD EPYC).", "r²SCAN+rVV10 relaxation of a slab, 5 runs (64 to 156 atoms): 62 to 391 s each on 16 vCPUs (Intel Xeon)."]}